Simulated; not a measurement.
{"formula": "YSc12Zr5", "space_group": "C2/m", "property": "electric field gradients and quadrupole couplings", "method": {"name": "r²SCAN", "program": "dft", "known_error": "In our tests on 74 crystals, none a known magnet or with a U, 83 quadrupole couplings lay typically 10% from the measured ones, but small ones can be far off, and in four salts with nearly degenerate d orbitals Fe's Mössbauer splittings were mostly 1.6 to 3 times too large."}, "notes": ["The gradients are for atoms at rest. Vzz is the tensor's principal value of largest size. A coupling is the size of eQVzz/h, for the isotope's tabulated quadrupole moment Q (Stone, IAEA, INDC(NDS)-0833, 2021). A site's number counts its element's sites in the structure's order."], "caution": "Some of these results are doubtful; see the notes after them.", "structure": {"cell": {"a": 5.687, "b": 9.851, "c": 16.09, "beta": 96.77}, "sites": [["Y", "2a", 0, 0, 0], ["Sc", "4i", 0.2206, 0, 0.6601], ["Sc", "4i", 0.396, 0, 0.1678], ["Sc", "8j", 0.1139, 0.17, 0.8322], ["Sc", "8j", 0.2198, 0.333, 0.6602], ["Zr", "2d", 0, 0.5, 0.5], ["Zr", "4g", 0, 0.3334, 0], ["Zr", "4h", 0, 0.1668, 0.5]], "relaxed_in": "r²SCAN", "starting_structure": "a calculated one from the Alexandria database"}, "values": {"sites": {"Y": {"Vzz_1e21_V_per_m2": 1.51, "asymmetry": 0.0}, "Sc1": {"Vzz_1e21_V_per_m2": -0.51, "asymmetry": 0.31, "isotope": "45Sc", "quadrupole_coupling_size_MHz": 2.72, "highest_NQR_line_MHz": 0.577}, "Sc2": {"Vzz_1e21_V_per_m2": -0.88, "asymmetry": 0.2, "isotope": "45Sc", "quadrupole_coupling_size_MHz": 4.69, "highest_NQR_line_MHz": 1.0}, "Sc3": {"Vzz_1e21_V_per_m2": -0.87, "asymmetry": 0.18, "isotope": "45Sc", "quadrupole_coupling_size_MHz": 4.63, "highest_NQR_line_MHz": 0.988}, "Sc4": {"Vzz_1e21_V_per_m2": -0.52, "asymmetry": 0.3, "isotope": "45Sc", "quadrupole_coupling_size_MHz": 2.76, "highest_NQR_line_MHz": 0.587}, "Zr1": {"Vzz_1e21_V_per_m2": 6.1, "asymmetry": 0.01, "isotope": "91Zr", "quadrupole_coupling_size_MHz": 26.0, "highest_NQR_line_MHz": 7.79}, "Zr2": {"Vzz_1e21_V_per_m2": 0.62, "asymmetry": 0.02, "isotope": "91Zr", "quadrupole_coupling_size_MHz": 2.65, "highest_NQR_line_MHz": 0.796}, "Zr3": {"Vzz_1e21_V_per_m2": 6.1, "asymmetry": 0.01, "isotope": "91Zr", "quadrupole_coupling_size_MHz": 26.0, "highest_NQR_line_MHz": 7.79}}}, "ground_state": {"method": "r²SCAN", "program": "dft", "energy_above_hull_meV_per_atom": 66, "magnetic_order": "ferrimagnetic", "kind_of_order_is_decided_in_this_method": false}, "notes_on_the_results": {"notes": ["At Sc1, a coarser mesh of k-points changes the gradient by 6%.", "At Sc4, a coarser mesh of k-points changes the gradient by 5%.", "At Y, Zr1, Zr2 and Zr3, a coarser mesh of k-points may change the gradient by up to a quarter, or by 0.04 × 10²¹ V/m² where it is small.", "The gradients are those of the magnetic state, whose order, uneven filling of the orbitals or slight distortion can give a site a gradient or an asymmetry that the structure's symmetry forbids. Where it makes a site's atoms differ, the largest is given. Vzz runs from −0.51 to −0.34 at Sc1, from −0.88 to −0.82 at Sc2, from −0.87 to −0.81 at Sc3 and from −0.52 to −0.38 at Sc4. An NQR line leaves out the hyperfine field of that order, which would split it.", "The remaining notes are on the crystal's structure and ground state.", "The magnetic order is undecided, since the lowest states are too close to rank with confidence. DFT often gives a metal weak moments that the real one lacks, so this one's may not be real.", "In its magnetic order, a distortion shifts atoms by up to 0.01 Å, which is averaged out in the structure that is given."]}, "run_times": {"this_property": ["r²SCAN single point with electric field gradients, 2 runs (18 atoms, spin-polarised): 4.0 min (225 k-points) and 9.3 min (484 k-points) on 16 vCPUs (AMD EPYC)."]}}